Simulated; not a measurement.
{"formula": "Ca2Bi2Se5", "space_group": "P-3m1", "property": "point defect", "of": {"defect": "Bi vacancy"}, "method": {"name": "HSE06 supercell at one k-point, with the atoms held where r²SCAN+rVV10 left them after a search in PBEsol, and corrected for its size", "program": "VASP 6.6.1, with our DFT code for the band gap and the permittivities, and pydefect 0.10.1 for the correction"}, "notes": ["Charges from +3 to −3 were calculated, in a supercell of 63 atoms whose images lie 11.0 Å apart. There, at one mean-value k-point, away from Γ, VASP relaxed 39 defect structures with PBEsol, and then, with r²SCAN+rVV10, the best at each charge that the defect held. A relaxation stops, often at its first step in the second functional, once it is predicted to gain under 4 meV more in the first or 8 meV in the second, and that gain is counted. One that runs out of steps may have up to 50 meV left. The size correction (after Kumagai and Oba) uses a static permittivity of 12 to 37 by axis.", "At a charge of −1 or above, the vacancy's holes can bond the anions around it in many ways. So further starting structures brought those anions together, or moved one towards the empty site. The most promising new structures, if any, were also relaxed in r²SCAN+rVV10, and count where it finds them clearly lower. A still lower one isn't ruled out.", "Only the nearest neighbours are listed, so longer bonds may be left out.", "The remaining notes are on the crystal's structure and ground state.", "The ground state's two gaps alone don't show whether spin–orbit coupling has inverted the bands.", "Without spin–orbit coupling, the gap in r²SCAN+rVV10 of a compound of Pb, Bi or Po can be far wider than the real one, as it is in PbTe and Bi₂Te₃.", "With spin–orbit coupling a gap in r²SCAN+rVV10 is usually too narrow, unless the bands are inverted, so it needn't be nearer the real one than the gap without."], "caution": "Some of these results are doubtful; see the notes after them.", "values": {"host_band_gap_eV": 1.44, "stable_charges": [1, -3], "further_charges_may_be_stable": true, "transition_levels": [{"charges": "+1/-3", "above_valence_band_eV": null, "below_conduction_band_eV": null}]}, "structure": {"cell": {"a": 4.163, "c": 16.638}, "sites": [["Ca", "2d", "1/3", "2/3", 0.1027], ["Bi", "2c", 0, 0, 0.3227], ["Se", "1a", 0, 0, 0], ["Se", "2d", "1/3", "2/3", 0.4147], ["Se", "2d", "1/3", "2/3", 0.7955]], "relaxed_in": "r²SCAN+rVV10", "starting_structure": "a calculated one, made by putting other elements into a structure from the Materials Project or the Crystallography Open Database and relaxing it with the learned potential PET-OMat"}, "ground_state": {"method": "r²SCAN+rVV10", "program": "our DFT code", "energy_above_hull_meV_per_atom": 15, "magnetic_order": "none"}, "notes_on_the_results": {"notes": ["VASP then ran HSE06 on six of the defect's structures and on the perfect cell, with the atoms held. Those are the states that were stable in r²SCAN or might become so, and the hybrid hasn't tested any other charge. The valence-band top is the perfect cell's highest level, moved by r²SCAN's step from its k-point to the true top, and the gap of 1.4 eV is HSE06's by our DFT code. These values leave out spin–orbit coupling, which narrows the ground state's gap by 0.69 eV.", "A hybrid can put a charge's structures and spins in another order than r²SCAN+rVV10 does, and tends to favour bonds between anions. So any other one that r²SCAN+rVV10 had relaxed was to be repeated too, if by r²SCAN+rVV10's differences of energy it would come within 0.2 eV of being stable in HSE06, within 0.5 eV at a charge that HSE06 hadn't yet run, or within 0.8 eV where it has more such bonds than r²SCAN+rVV10's choice. Three such states at a charge of +3 and +2 were left out, since r²SCAN+rVV10 holds their carriers only loosely. One of them may be stable all the same. No other came so near.", "As the Fermi level rises through the gap, the defect's charge goes from +1 to −3.", "At a charge of −3, its 6 nearest Se (at first 2.85 to 3.11 Å away) move about 0.05 Å outwards. At a charge of +1, one Se atom nearby moves 2.6 Å, into the empty site, and then has 2 Se at 2.42 Å.", "The study in r²SCAN has these doubts, which the hybrid hasn't tested. With the Fermi level at the conduction-band bottom, Ca on Bi's site and a distant vacancy of Ca together cost 1.2 eV less, so there this vacancy may turn into such a pair.", "Separate calculations, on this crystal or similar ones, suggest that, at a charge of −1, −2 or −3, the vacancy may have a lower structure than this search found, in which an atom of another element has left its own site for the empty one. So the values that this is estimated to change most aren't given, and others may be off by some tenths of an eV. The other values and notes are for the structures that were found, which may persist behind a barrier that wasn't calculated."], "on_the_method": {"known_error": "This sort of defect wasn't checked systematically, but donors' levels deeper than 0.1 eV were 0.3 eV from measured ones on average, and anion vacancies' 0.5 eV."}}, "run_times": {"this_property": ["Our DFT code, r²SCAN single point, 2 runs (9 atoms): 6 s (36 k-points) and 13 s (225 k-points) on 4 vCPUs (AMD EPYC).", "Our DFT code, r²SCAN single point with band energies, 2 runs (9 atoms, 36 k-points): 7 s (bands at 5 k-points) and 18 s (bands at 59 k-points) on 4 vCPUs (AMD EPYC).", "Our DFT code, HSE06 single point (9 atoms, 98 k-points): 47 s on 16 vCPUs (AMD EPYC).", "Our DFT code, r²SCAN single point with band energies (9 atoms, 98 k-points, bands at 4 k-points): 9 s on 4 vCPUs (AMD EPYC).", "Our DFT code, r²SCAN DFPT Γ-point phonons, permittivity and Born charges with their ground state (9 atoms, 144 k-points, further k-points of its own for the field's response): 55 s on 16 vCPUs (AMD EPYC).", "pydefect, finite-size charge corrections, 53 runs: 2 to 5 s each on 4 vCPUs, summing to 2.5 min.", "Its runs, timed or not, include those on the perfect crystal, and the semilocal search for the defect's structures."]}}